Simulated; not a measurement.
{"formula": "Pb2(BO3)F", "space_group": "P6_3/m", "property": "refractive index and optical absorption", "method": {"name": "r²SCAN by independent particles, moved to HSE06's gap, without excitons, local fields, phonons or spin–orbit coupling", "program": "dft", "known_error": "In our tests on 54 crystals with direct gaps over 1.2 eV, it missed the refractive index measured below the gap by 3% on average, while Abbe numbers were about a quarter too high, and absorption near the edge was often only half the measured."}, "notes": ["Local fields, which are strong in a molecule or a molecular ion, would lower the index most along its bonds, and can halve the birefringence. If p, d or f levels of Pb form a band edge, spin–orbit coupling mixes them, which can brighten a weak or forbidden transition, though not one that parity forbids, and can shrink the spread between polarisations.", "The onsets share the error of HSE06's gap. In our tests on ten halides of Tl or Pb, HSE06 without spin–orbit coupling missed the measured gap by 0.3 eV on average, either way.", "In our tests on five halides of Tl or Pb, HSE06's gap with the coupling was 0.4 to 1.0 eV narrower than the measured one.", "The remaining notes are on the crystal's structure and ground state.", "The gap in r²SCAN is typically 20 to 30% too narrow, by our tests.", "With spin–orbit coupling a gap in r²SCAN is usually too narrow, so it needn't be nearer the real one than the gap without."], "caution": "Some of these results are doubtful; see the notes after them.", "structure": {"cell": {"a": 7.292, "c": 14.668}, "sites": [["Pb", "12i", 0.0118, 0.3252, 0.1065], ["B", "6h", 0.0071, 0.6414, 0.25], ["O", "6h", 0.0014, 0.4489, 0.25], ["O", "12i", 0.0072, 0.7318, 0.1674], ["F", "2b", 0, 0, 0], ["F", "4f", "1/3", "2/3", 0.0705]], "relaxed_in": "r²SCAN", "starting_structure": "a measured one from the Crystallography Open Database"}, "values": {"refractive_index_at_long_wavelengths": 1.98, "electronic_permittivity": 3.92, "refractive_index_at_589_nm": 2.04, "refractive_index_at_589_nm_by_polarisation": {"across c": 2.0, "along c": 2.11}, "birefringence_at_long_wavelengths": 0.094, "birefringence_at_589_nm": 0.112, "abbe_number": 24, "onset_of_direct_absorption_at_1_per_μm_eV": 4.47, "onset_above_band_gap_eV": 0.03, "onset_of_direct_absorption_at_10_per_μm_eV": 4.77, "direct_absorption_at_589_nm_per_μm": 0, "efficiency_of_an_ideal_solar_cell_0.5_μm_thick_by_direct_absorption_percent": 0.0}, "ground_state": {"method": "r²SCAN", "program": "dft", "energy_above_hull_meV_per_atom": 0, "magnetic_order": "none"}, "notes_on_the_results": {"notes": ["Every transition is moved up by 0.66 eV, which makes the least direct gap 4.43 eV, as in HSE06. That is also its band gap.", "The transition across r²SCAN's least direct gap, at Γ, is forbidden or nearly so: its Kane energy 2|p|²/m is under 0.01 eV. The first transition at that point whose mean Kane energy is 1 eV or more lies 0.03 eV higher.", "Some polarisation reaches 1 per μm at 4.45 eV, and at 4.78 eV all of them do, a spread of 0.33 eV. By axis, it is first reached at 4.78 eV across c and 4.45 eV along c.", "Up to 11 eV, the mean ε₂, smoothed by 0.1 eV, has peaks of 4.8 at 6.0 eV, 4.9 at 6.7 eV and 4.7 at 7.8 eV.", "Spin–orbit coupling, which is left out, narrows the least direct gap by 0.21 eV, and may move the onsets by as much.", "The remaining notes are on the crystal's structure and ground state.", "The ground state's band edges weren't searched for again with spin–orbit coupling, so its gap with that may be too wide."]}, "run_times": {"this_property": ["HSE06 single point with band energies (42 atoms, 18 k-points, bands at 2 k-points): 38 s on 32 vCPUs (AMD EPYC).", "r²SCAN single point with independent-particle optics (42 atoms, 32 k-points, 306 bands, k·p interpolation between the k-points): 4.4 min on 4 vCPUs (AMD EPYC).", "r²SCAN single point with independent-particle optics (42 atoms, 32 k-points, 1 k-point for the optics, 77 empty bands): 23 s on 16 vCPUs (AMD EPYC).", "Together these used 44 vCPU-minutes."]}}